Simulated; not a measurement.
{"formula": "BaMgCuGe2", "space_group": "I-4m2", "property": "optical response and colour of a metal", "method": {"name": "r²SCAN", "program": "dft", "known_error": "In our tests on 21 metals, its reflectance near 633 nm missed the measured one by 4 percentage points in the median, but by 19 to 28 in copper, TiN and AuAl₂, and in an earlier test by 38 in VN."}, "notes": ["The spectrum is that of independent particles, without local fields or spin–orbit coupling. The free electrons' damping isn't calculated, but taken as 0.1 eV. The transitions between bands are smeared by 0.1 eV, and their lifetimes, which would smooth peaks and dips, are left out.", "A reflectance is a flat surface's at normal incidence, and the colour is that of its mirror reflection in daylight. They and ε are means over polarisations. The film is free-standing and has that mean ε, and the sunlight is AM1.5G. The sphere is far smaller than the wavelength, and a value for a range is a mean over photon energy.", "r²SCAN puts the filled d bands of Cu too high, so any transitions from them begin too low, in a true metal by some tenths of an eV.", "The lowest plasmon is taken as the first energy at which ε₁ rises through zero with an ε₂ under 2, or under 5 if that zero is sharp. The strongest peak of energy loss can lie far higher. Over 8 eV ε₁ often grazes zero, so the plasmon can be many eV wide, and another zero could have counted. Its energy hasn't been tested against measurement."], "values": {"unscreened_plasma_energy_of_free_electrons_eV": 4.0, "least_unscreened_plasma_energy_over_polarisations_eV": 3.59, "polarisation_of_plasmon_and_onset": "across c", "lowest_plasmon_eV": 12.64, "interband_onset_eV": null, "reflectance_percent": {"450 nm": 44, "550 nm": 45, "633 nm": 44, "650 nm": 44}, "permittivity_at_633_nm": {"ε1": 3.5, "ε2": 14}, "interband_ε2": {"0.5 eV": 17, "0.75 eV": 16, "1 eV": 6.0, "1.25 eV": 12, "1.5 eV": 19, "2 eV": 13, "3 eV": 11, "5 eV": 8.4}, "colour_CIELAB": {"L*": 73, "a*": -1, "b*": 1, "C*": 1}, "sunlight_absorbed_by_an_opaque_piece_percent": 52, "daylight_through_a_10_nm_film_percent": 31, "width_of_hyperbolic_range_eV": 0.0, "absorption_of_a_small_sphere_in_water_um2_per_um3": {"400 to 700 nm": 15, "700 to 1350 nm": 8.1}, "mean_interband_ε2_from_800_to_2500_nm": 14}, "structure": {"cell": {"a": 4.493, "c": 10.978}, "sites": [["Ba", "2a", 0, 0, 0], ["Mg", "2c", 0, 0.5, 0.25], ["Cu", "2d", 0, 0.5, 0.75], ["Ge", "4e", 0, 0, 0.3816]], "relaxed_in": "r²SCAN", "starting_structure": "a calculated one from the Alexandria database"}, "ground_state": {"method": "r²SCAN", "program": "dft", "energy_above_hull_meV_per_atom": 55, "magnetic_order": "none"}, "notes_on_the_results": {"notes": ["The free electrons' plasma energy is 4.00 eV (4.2 across c and 3.6 along c). The plasmon is given for light polarised across c, where the crystal conducts best. That polarisation's ε₁ first rises through zero at 1.14 eV, but with an ε₂ of 5.6 that is too damped to count as a plasmon. The lowest zero that is sharp, or has little loss, is the plasmon at 12.64 eV.", "Up to 8 eV, the mean ε₂ of the transitions between bands has local peaks of 22 at 0.6 eV, 19 at 1.5 eV and 12 at 4.4 eV. For light polarised across c, the ε₂ of the transitions between bands is already over 1 at 0.3 eV, the lowest energy that is looked at, so no onset is given. A clear window, in which it stays under 1 just above the plasmon, is looked for only where the plasmon lies under 5 eV.", "At 633 nm, by axis, ε is 6.9 + 10i across c and −3.4 + 20i along c. Depending on the polarisation, it reflects 37% across c and 57% along c, a contrast of 20 points.", "Between 0.5 and 5 eV, a small sphere of it in water absorbs with its most prominent peak at 1.08 eV, where its cross-section for each volume is 14 μm² per μm³ and ε is −2.8 + 5.6i for the polarisation that absorbs most. By 5 eV that cross-section has risen further, to 63. The sphere's plasmon needs ε₁ near −3.5 and a small ε₂.", "From 1.60 eV to 3.70 eV, ε₁ is negative for one polarisation and positive for another, and that is the widest of several such stretches. But to count as hyperbolic it has to be larger in size than ε₂ in both, and no such range is 0.05 eV wide. Within that stretch it comes nearest at 3.27 eV, where ε is 3.2 + 11i across c and −3.3 + 11i along c."]}, "run_times": {"this_property": ["r²SCAN single point with independent-particle optics (5 atoms, 512 k-points, 71 bands, k·p interpolation between the k-points): 58 s on 4 vCPUs (AMD EPYC)."]}}